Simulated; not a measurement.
{"formula": "Mg6GeO8", "space_group": "Fm-3m", "property": "point defect", "of": {"defect": "interstitial O"}, "method": {"name": "r²SCAN supercell at one k-point, searched from several starting structures in PBEsol, relaxed in VASP, given its energies by single points in our DFT code, corrected for its size, and set against HSE06's band edges", "program": "VASP 6.6.1 for the supercells' structures, with our DFT code for their energies, our DFT code for the band edges and the permittivity, and pydefect 0.10.1 for the correction", "known_error": "This sort of defect wasn't checked systematically, but donors' levels deeper than 0.1 eV were 0.4 eV from measured ones on average, and anion vacancies' 0.6 eV; formation energies were 0.5 eV off for Schottky and Frenkel pairs, nearly all in halides, and a like calculation of neutral oxygen vacancies was 0.8 eV off. All those tests but the oxygen vacancies' had VASP's energies for the supercells, and not our DFT code's. The cells weren't relaxed again in our DFT code, which would usually change the energies only slightly. A capture's relaxation and emission peak are more sensitive to that."}, "notes": ["O₂ is taken as no richer than at 1000 K and 1 bar, and all else is at 0 K.", "Each charge's spin was chosen in PBEsol, at a k-point that splits degenerate levels, so a higher one may be the true one. Only its likeliest places were calculated, so a lower one may have been missed. Only the nearest neighbours are listed, so longer bonds may be left out. HSE06 often makes so wide a gap too narrow, by a few tenths of an eV or, in the widest, by over 2 eV, so levels may lie further from one edge or both than is given, and one just inside the true gap may be missed. The edges' error also passes into the formation energies of charged states, and of those with a shallow or localised carrier.", "The remaining notes are on the crystal's structure and ground state.", "The gap in r²SCAN is typically 20 to 30% too narrow, by our tests."], "values": {"host_band_gap_eV": 6.18, "stable_charges": [2, 1, 0, -1, -2], "transition_levels": [{"charges": "+2/+1", "above_valence_band_eV": 1.17, "below_conduction_band_eV": 5.01}, {"charges": "+1/0", "above_valence_band_eV": 1.58, "below_conduction_band_eV": 4.6}, {"charges": "0/-1", "above_valence_band_eV": 4.49, "below_conduction_band_eV": 1.7}, {"charges": "-1/-2", "above_valence_band_eV": 5.43, "below_conduction_band_eV": 0.75}], "formation_energy_with_fermi_level_at_valence_band_top_eV": {"+2": 0.81, "+1": 1.98, "0": 3.56, "-1": 8.05, "-2": 13.48}, "formation_energy_with_fermi_level_in_mid_gap_eV": 3.56, "growth_for_these_energies": {"favours_the_defect": "most", "chemical_potentials_from_elements_at_0_K_eV": {"O": -1.1}, "in_equilibrium_with": ["the phases into which the crystal would decompose, in its place", "O₂ gas at 1000 K and 1 bar"]}, "opposite_growth": {"chemical_potentials_from_elements_at_0_K_eV": {"O": -3.04}, "in_equilibrium_with": ["the phases into which the crystal would decompose, in its place", "elemental Ge", "solid MgO from the Materials Project"], "adds_to_formation_energy_eV": 1.94}, "unpaired_electrons": {"+2": 2, "+1": 1, "0": 0, "-1": 1, "-2": 0}, "capture_of_a_carrier": {"charge_before": -1, "captures": "hole", "zero_phonon_line_eV": 4.49, "relaxation_energy_eV": 2.42, "mean_phonon_energy_meV": 55, "huang_rhys_factor": 43.8, "classical_barrier_to_nonradiative_capture_eV": 0.44, "emission_peak_if_radiative_eV": 2.07, "emission_width_at_300_K_eV": 0.97}}, "structure": {"cell": {"a": 8.386}, "sites": [["Mg", "24d", 0, 0.25, 0.25], ["Ge", "4a", 0, 0, 0], ["O", "8c", 0.25, 0.25, 0.25], ["O", "24e", 0.2274, 0, 0]], "relaxed_in": "r²SCAN", "starting_structure": "a calculated one from the Alexandria database"}, "ground_state": {"method": "r²SCAN", "program": "our DFT code", "energy_above_hull_meV_per_atom": 11, "magnetic_order": "none"}, "notes_on_the_results": {"notes": ["Charges from +2 to −2 were calculated, in a supercell of 90 atoms whose images lie 10.3 Å apart. There, at one mean-value k-point, away from Γ, VASP relaxed 18 defect structures with PBEsol, and then, with r²SCAN, the best at each charge that the defect held. A relaxation stops, often at its first step in the second functional, once it is predicted to gain under 4 meV more in the first or 8 meV in the second, and that gain is counted. One that runs out of steps may have up to 50 meV left. The size correction (after Kumagai and Oba) uses a static permittivity of 8.7.", "Aligned by the mean electrostatic potential, HSE06's valence-band top lies 0.83 eV below r²SCAN's, and its conduction-band bottom 0.21 eV above r²SCAN's, whose gap is 5.15 eV with the supercell's settings. Unless it is said below, a deep level stays put while those edges move, so its depth changes by that edge's shift.", "The formation energies and levels are from single points in our DFT code with r²SCAN, at the same k-point, on the structures that VASP relaxed: the perfect cell's and the defect's at charges of +2, +1, 0, −1 and −2. The elements' energies are our DFT code's too, as the chemical potentials are. The structures, the spins, the orbitals that decide which states count and the relaxation that follows a capture are VASP's. So are r²SCAN's own gap and band edges above, and the energy by which the perfect crystal traps a carrier, which therefore compares only roughly with the energies here.", "At a charge of −2, it has 3 Mg at 2.01 Å and 3 O at 2.26 Å. At a charge of −1, with one unpaired electron and 71% of the atoms' spin on one O, it has 2 Mg at 1.96 to 2.34 Å and 2 O at 2.03 to 2.07 Å. At a charge of 0, it has 1 O at 1.47 Å. At a charge of +1, with one unpaired electron and 71% of the atoms' spin on two O, it has 1 O at 1.36 Å. At a charge of +2, with two unpaired electrons and 54% of the atoms' spin on one O, it has 1 O at 1.32 Å.", "These energies put the crystal 11 meV per atom above its competing phases of other formulas, which is within the functional's error, so it is taken as level with them, which narrows the chemical potentials' range or fixes them. From its element at 0 K, whatever else that would form, it costs 1.10 eV less.", "At a charge of −1 the defect can capture a hole from the valence-band top, which frees 4.49 eV. The atoms then move, by 4.0 amu^½ Å in mass-weighted distance, and give 2.42 eV to phonons, so the emission peaks at 2.07 eV. Of that relaxation, 0.42 eV is the correction for the cell's size, mostly for the ions' polarisation beyond it. The motion and its forces are only those within the cell. By the forces that set off that motion, the phonons' mean energy is 55 meV, and so the Huang–Rhys factor is 44. That makes the band 0.86 eV wide at half its height in the cold, and 0.97 eV at 300 K. The two states' parabolas cross 0.44 eV up, which is the classical barrier to capture without light. Any error in HSE06's gap passes into these energies. Stiff modes rule the phonons' mean energy, so the Huang–Rhys factor is a lower bound. The hole is taken from its band's edge, though by this method it first traps itself in this crystal, by 0.73 eV, which would lower the zero-phonon line by as much. In our tests in GaN, this method's emission peaks were 0.15 to 0.9 eV too low."]}, "run_times": {"this_property": ["Our DFT code, r²SCAN single point, 7 runs: from 4 s (15 atoms, 4×4×4 k-mesh) to 1.9 min (91 atoms, 1 k-point, spin-polarised, charged cell) on 4 vCPUs, summing to 6.8 min.", "Our DFT code, HSE06 single point with band energies (15 atoms, 4×4×4 k-mesh, bands at 1 k-point): 19 s on 16 vCPUs (AMD EPYC).", "Our DFT code, r²SCAN single point with band energies (15 atoms, 5×5×5 k-mesh, bands at 4 k-points): 4 s on 4 vCPUs (AMD EPYC).", "Our DFT code, r²SCAN DFPT Γ-point phonons, permittivity and Born charges with their ground state (15 atoms, 4×4×4 k-mesh, further k-points of its own for the field's response): 16 s on 16 vCPUs (AMD EPYC).", "pydefect, finite-size charge corrections, 17 runs: 2 to 3 s each on 4 vCPUs (AMD EPYC), summing to 42 s.", "Its runs, timed or not, include those on the perfect crystal, and any on an element, but not those behind its hull of competing phases."]}}